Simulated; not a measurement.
{"formula": "HfN", "space_group": "Fm-3m", "property": "thermal expansion", "method": {"name": "the quasi-harmonic approximation to first order (Grüneisen's relation), by finite displacements in r²SCAN", "program": "The DFT code for the forces and stresses, with our own scripts for the phonons and their sums", "known_error": "In our test of r²SCAN on 24 metals, mostly elements, the mean coefficient near 300 K was typically 10% from the measured one, and nine in ten were within 27%."}, "notes": ["The phonons are frozen waves at 5 special wavevectors, in supercells of up to 8 atoms, with the crystal pulled and pushed by up to 0.8%.", "The modes and the stiffness are kept as at 0 K, so above 300 K a real crystal's coefficient usually rises further than these do.", "The full quasi-harmonic approximation, which lets the crystal soften as it swells, is no surer than the first order. Here it takes each frequency as a straight line in the strain, which raised its value by 1 to 8% in our test on seven cubic crystals.", "In our test, a finer set of wavevectors typically moved the Grüneisen parameter of a group of modes by under 0.1, but by up to 0.4, and its mean frequency by up to 6%.", "Left out are defects, melting and other changes of phase, and any anharmonicity beyond the modes' shift with strain.", "The electrons are smeared by 0.25 eV, which weakens any anomaly that comes from the Fermi surface.", "A mean coefficient is over the directions, and at one temperature unless a range is named. The bulk moduli are Reuss's bound. Those at 0 and 300 K are the static lattice's at those temperatures' volumes, so they have only the softening that comes from swelling. The modes are grouped by frequency, and their Grüneisen parameters are weighted by heat capacity. Those, the thermal pressures and any compliances are at the volume of 0 K with zero-point motion, and the mean coefficient is the thermal pressure over three times the modulus there.", "The values leave out spin–orbit coupling.", "The remaining notes are on the crystal's structure and ground state.", "A real form can lie above another if it is made at high pressure or temperature. DFT can also misrank two forms, as r²SCAN puts rutile above anatase, and hcp Co above bcc."], "caution": "The crystal's structure or ground state is in some doubt; see the notes after the results.", "structure": {"cell": {"a": 4.525}, "sites": [["Hf", "4a", 0, 0, 0], ["N", "4b", 0.5, 0.5, 0.5]], "relaxed_in": "r²SCAN", "starting_structure": "a measured one from the Crystallography Open Database"}, "values": {"mean_linear_expansion_at_300_K_1e-6_per_K": 6.9, "mean_linear_expansion_by_temperature_1e-6_per_K": {"100 K": 3.5, "200 K": 5.6, "300 K": 6.9, "400 K": 7.5, "500 K": 7.9, "700 K": 8.2, "1000 K": 8.4, "1300 K": 8.5}, "mean_linear_expansion_from_300_to_1000_K_1e-6_per_K": 8.0, "fully_quasi_harmonic_expansion_at_300_K_1e-6_per_K": 7.1, "mean_gruneisen_parameter_at_300_K": 1.97, "mean_frequency_by_half_of_the_modes_cm-1": {"lower": 126, "upper": 493}, "gruneisen_parameter_by_half_of_the_modes": {"lower": 2.0, "upper": 2.0}, "part_of_mean_expansion_by_half_of_the_modes_1e-6_per_K": {"lower": 4.1, "upper": 2.7}, "thermal_pressure_at_300_K_MPa_per_K": 5.7, "zero_point_swelling_percent_of_volume": 0.56, "volume_at_300_K_Å3_per_atom": 11.69, "density_at_300_K_g_per_cm3": 13.67, "static_bulk_modulus_GPa": 282, "bulk_modulus_at_0_K_GPa": 276, "bulk_modulus_at_300_K_GPa": 273, "heat_capacity_at_constant_pressure_at_300_K_J_per_K_mol_atoms": 20.5, "specific_heat_at_300_K_J_per_g_K": 0.213, "electrons_part_of_heat_capacity_J_per_K_mol_atoms": 0.2}, "measured": ["Measured: bulk modulus 260 GPa.", "Measured: bulk modulus 306 GPa (rock salt).", "Measured: density 13.94 g/cm³ (fcc).", "Measured: density 13.84 g/cm³ (cubic, theoretical).", "Measured: density 13.84 g/cm³ (fcc, theoretical density).", "Measured: heat capacity 40.4 J/(mol K).", "Measured: heat capacity 39.4 J/(mol K) (298.15 K).", "Measured: linear thermal expansion coefficient 6.9 10⁻⁶/K (cubic B1, 273 to 1273 K).", "Measured: volume 11.53 Å³/atom (diffraction)."], "ground_state": {"method": "r²SCAN", "program": "dft", "energy_above_hull_meV_per_atom": 39, "magnetic_order": "none"}, "notes_on_the_results": {"notes": ["The wavevectors were chosen by the learned potentials PET-OMAD and PET-MAD, which give 6.7 and 7.3 × 10⁻⁶/K for the mean coefficient, on structures that the potentials relaxed and DFT didn't. In our tests such a set typically missed a denser one's mean coefficient by 1%, and one time in ten by 4%.", "No mode at these wavevectors has a negative Grüneisen parameter.", "In DFT the crystal passes our test of stability at the wavevectors that give these numbers, near the volume that zero-point motion gives it. It is stable throughout the zone in the learned potentials PET-OMAD, PET-MAD and PET-OMat, on structures that the potentials relaxed and DFT didn't.", "A separate calculation of its harmonic spectrum, by frozen waves, found no imaginary mode at its own wavevectors.", "The remaining notes are on the crystal's structure and ground state.", "The crystal lies 39 meV per atom above another structure of this formula, one from OQMD in space group P6_3/mmc."]}, "run_times": {"this_property": ["The learned potential PET-OMAD, relaxation, and quasi-harmonic phonons in supercells (2-atom unit cell): 30 s on 4 vCPUs (Intel Xeon).", "The learned potential PET-MAD, relaxation, and quasi-harmonic phonons in supercells (2-atom unit cell): 36 s on 4 vCPUs (Intel Xeon).", "The learned potential PET-OMat, relaxation, and quasi-harmonic phonons in supercells (2-atom unit cell): 25 s on 4 vCPUs (Intel Xeon).", "r²SCAN single point, 18 runs: from 3 s (2 atoms, 21×21×21 k-mesh) to 77 s (8 atoms, 324 k-points) on 4 vCPUs, summing to 12 min.", "Together these used 53 vCPU-minutes."]}}